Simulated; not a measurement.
{"step": "AlH3(N(CH3)3)* → AlH2(N(CH3)3)* + H*", "face": "Rh(111)", "about": "Part of a network of reactions for the thermal atomic layer deposition of Rh on itself. The slab was cut from the crystal at rev-vdW-DF2's lattice (a = 3.811 Å), and is 6.6 Å thick, with its lowest 50% of atoms held. In rev-vdW-DF2's tests of this slab with Cl, CO and an adatom, a finer k-mesh than the energies' moved an energy of adsorption by up to 0.01 eV (0.6%), a wider cell (where the site was the same) by 0.04 eV (2.1%), and more held layers by 0.06 eV (3.0%), where the percentages are of those energies' mean size. The clean slab has no moment in rev-vdW-DF2, but r²SCAN+rVV10 has a magnetic state that is 3 meV an atom lower, which isn't used.", "method": "Plane-wave PAW DFT in our DFT code. rev-vdW-DF2 made the structures and vibrations, from starts that learned potentials proposed, and r²SCAN+rVV10, optB88-vdW and RPBE are single points on those structures. optB88-vdW is close kin to rev-vdW-DF2, so their agreement shows little, and RPBE has no dispersion, so it binds large fragments too weakly. A star marks what is adsorbed. Each fragment is alone in its cell on a clean face, where a film that grows is crowded and rough. Energies are electronic, with no zero-point energy unless they say so. The slab is Rh64, with its lowest 32 atoms held, in a cell of 1.01 nm² by 25 Å, with a dipole correction. Its k-mesh is 2×2 shifted for structures and 3×3 shifted for energies, which are extrapolated from a Gaussian smearing of 0.2 eV. Each energy had a search for lower electronic states. rev-vdW-DF2's also tested for a magnet, and the other methods have spin only where it found one. Wavenumbers are with the slab held still, so by the reduced mass the stretch of a bond to one of its atoms is too low, by up to about half where that atom is much the lighter. Reactants and products are each at their lowest found, and apart, from runs that aren't among those timed here. For a metal complex that any cycle doses, a whole silane, H2, O2, O3 and N2O, that is only among the forms in which it lands from the gas. Free molecules and solids were relaxed in rev-vdW-DF2 too, in cells and meshes of their own, and each method has one cutoff for them and the slab. Atoms count as bonded within 1.22 times the sum of their covalent radii plus 0.1 Å, and hollows of different stacking aren't told apart.", "search": "The learned potential PET-MAD began 18 scans and 40 guesses with the bonds half made, and refined the lowest, which it also tried at 24 other places. Another learned potential climbed from 32 copies of the lowest tops. DFT tried 2 of the lowest paths, and a lower one may exist. Moves between sites and conformers are taken to be faster than the step. One calculator jumped between all these structures, which is the likely cause of any warning on its trajectory's energy.", "known_errors": ["Against 15 barriers of small molecules on Ru, Rh, Ir and NiAl, derived from measurements (three are those of functionals that match molecular beams, one of them RPBE), the mean absolute error was 0.41 eV (46% of the mean size) in rev-vdW-DF2, 0.50 (55%) in r²SCAN+rVV10, 0.35 (39%) in optB88-vdW and 0.16 (18%) in RPBE. On average rev-vdW-DF2 put the 7 from the gas 0.56 eV (77%) too low, the 5 splittings on the surface 0.29 eV (31%) too low and the 3 recombinations 0.28 eV (22%) too high. In rev-vdW-DF2, 29 differences between them of over 0.2 eV (0.87 on average) were 58% off, and 86% had the right sign. So rev-vdW-DF2 missed our pass mark (0.2 eV and 25%, with differences under 50% off and 85% right in sign). RPBE met it. Trends between faces are barely tested. No measured case had a halogen, a precursor or a large ligand, or was on Mo or a silicide.", "In all 26 whole reactions that were checked against tabulated enthalpies (of metal halides, carbonyls and RuO₄), all four methods put the way from the gaseous precursor to the film too far uphill, by a mean 1.6 to 1.9 eV a molecule (47% to 57% of the mean size). Their spread doesn't show this error, and how it's shared among the steps is unknown.", "A random 162 steps were searched again on PET-MAD alone, about three times as hard and from another seed. In rev-vdW-DF2 its top was over 0.1 eV lower (about 14% of a typical barrier) in 24, and that much higher in 11. Only 10 of the lower ones were converged saddles that lead to the products, and those were at most 0.5 eV lower.", "As a test of the program alone, VASP made r²SCAN+rVV10 single points on the same structures for 1099 steps of smaller fragments without spin. Its barriers differed from our DFT code's by a mean 0.004 eV (0.6% of their mean size), and by at most 0.03."], "outcome": "The top is a saddle that was converged on DFT's forces, with a negative curvature along its mode. DFT relaxations from its two sides gave the structures before and after it. Those could stop at 0.05 eV/Å, so either may be a shelf and no true minimum.", "top_above_the_reactants_eV": {"rev-vdW-DF2": 0.04, "r²SCAN+rVV10": 0.06, "optB88-vdW": 0.05, "RPBE": 0.06, "range": "0.02 eV, of values near zero (0.02 eV without RPBE)"}, "top_above_the_free_molecule_eV": {"rev-vdW-DF2": -3.98, "r²SCAN+rVV10": -4.59, "optB88-vdW": -3.78, "RPBE": -2.78, "range": "1.81 eV, 48% of their mean size (0.81 eV without RPBE)", "signs": "agree"}, "reaction_energy_eV": {"rev-vdW-DF2": -0.1, "r²SCAN+rVV10": -0.08, "optB88-vdW": -0.08, "RPBE": -0.09, "range": "0.02 eV, of values near zero (0.02 eV without RPBE)", "signs": "agree"}, "rates": {"about": "By transition-state theory, at kT/h over the highest in free energy of the top and the two sides, with no tunnelling, diffusion or count of equivalent paths. Where two fragments meet, a constant is per site, and is to be multiplied by both coverages. The adsorbate's atoms vibrate harmonically on a rigid slab, with imaginary modes and those under 50 cm⁻¹ raised to that, which understates the entropy of what is loosely bound.", "°C": [200, 300, 400], "forward": "In every method its free energy only falls, so it's at the theory's ceiling of kT/h, about 1e13 per s.", "backward": {"rev-vdW-DF2_zero_point_change_to_the_top_eV": -0.04, "rev-vdW-DF2_prefactor_over_the_top_at_300_°C_per_s": "3.4e+13", "log10_rate_constant_per_s": {"rev-vdW-DF2": [11.9, 12.2, 12.4], "r²SCAN+rVV10": [12.1, 12.4, 12.6], "optB88-vdW": [12.1, 12.4, 12.6], "RPBE": [12.0, 12.3, 12.5], "range": [0.2, 0.2, 0.2], "range_without_RPBE": [0.2, 0.2, 0.2]}}, "from_the_gas": {"about": "Of an ideal gas that is trapped at every collision, and then either leaves or takes this step, on 15 sites a nm².", "collisions_per_site_and_s_at_10_Pa": [8600.0, 7800.0, 7200.0], "log10_chance_per_collision": {"rev-vdW-DF2": [0.0, 0.0, 0.0], "r²SCAN+rVV10": [0.0, 0.0, 0.0], "optB88-vdW": [0.0, 0.0, 0.0], "RPBE": [0.0, 0.0, 0.0], "range": [0.0, 0.0, 0.0], "range_without_RPBE": [0.0, 0.0, 0.0]}}}, "in_rev-vdW-DF2": {"apart": {"AlH3(N(CH3)3)*": "Al to 3 Rh; H to 1 Rh (×3)", "AlH2(N(CH3)3)*": "Al to 3 Rh; H to 1 Rh (×2)", "H*": "H to 3 Rh"}, "along_the_path": {"before": {"eV_against_the_top_on_the_structures_mesh": -0.04, "parting_Al1–H15_Å": 1.93, "bonded": "Al to 3 Rh; H to 1 Rh (×3)"}, "top": {"eV_against_the_top_on_the_structures_mesh": 0.0, "parting_Al1–H15_Å": 2.38, "bonded": "Al to 3 Rh; H to 1 Rh (×3)"}, "after": {"eV_against_the_top_on_the_structures_mesh": -0.16, "parting_Al1–H15_Å": 3.18, "bonded": "Al to 3 Rh; H to 3 Rh; H to 1 Rh (×2)"}}, "at_the_top": {"bonds_to_the_slab_Å": {"Al1–Rh(s)": [2.34, 2.37, 2.38], "H15–Rh(s)": [1.61], "H16–Rh(s)": [1.65], "H17–Rh(s)": [1.65]}, "own_bonds_Å": {"Al1–N6": 1.99, "C2–N6": 1.49, "N6–C7": 1.49, "N6–C11": 1.49, "Al1–H16": 1.92, "Al1–H17": 1.93}, "bader_charge_e": 1.27, "bader_charges_e": {"Al1": 2.14, "C2": 0.28, "N6": -1.16, "C7": 0.27, "C11": 0.27}, "work_function_eV": {"clean": 5.43, "with_it": 2.94}, "d_band_centre_of_the_bonded_atoms_when_clean_eV": -1.77, "largest_move_of_a_slab_atom_Å": 0.16, "wavenumbers_cm-1": "377i 40 51 56 95 154 166 171 230 273 275 285 288 327 334 408 410 414 558 696 722 799 972 977 1036 1085 1086 1224 1225 1228 1395 1395 1425 1433 1434 1435 1452 1454 1464 1686 1706 1825 2932 2934 2938 3016 3017 3018 3041 3042 3043", "structure_Å": "Al1 0.00 0.00 1.78; C2 -0.07 -1.08 4.42; H3 -0.08 -0.94 5.51; H4 -0.98 -1.61 4.09; H5 0.81 -1.66 4.12; N6 -0.02 0.25 3.75; C7 1.21 0.98 4.15; H8 1.21 1.14 5.25; H9 2.09 0.40 3.86; H10 1.25 1.95 3.64; C11 -1.23 1.05 4.11; H12 -1.26 1.21 5.20; H13 -2.13 0.52 3.78; H14 -1.19 2.02 3.59; H15 0.14 2.36 1.50; H16 1.60 -1.05 1.75; H17 -1.61 -1.05 1.73; Rh(s) 1.45 -0.89 0.11; Rh(s) 0.00 1.61 0.08; Rh(s) -1.44 -0.88 0.10"}}, "doubts": ["Some of these results are doubtful; see the notes after them."], "notes_on_the_results": {"doubts": ["On PET-MAD the molecule broke as it landed in 73 of 112 tries, so it probably also has a faster way to split than this one."]}, "run_times": ["a search for a fragment's poses with the learned potential PET-MAD (81 atoms): 1,325 s on 16 vCPUs (AMD EPYC).", "a search for a step's saddles with the learned potential PET-MAD (81 atoms): 623 s on 16 vCPUs (AMD EPYC).", "rev-vdW-DF2 search for a saddle and its ends in our DFT code, with the learned potential PET-MAD choosing the steps (81 atoms): 375 s on 16 vCPUs (AMD EPYC).", "rev-vdW-DF2 relaxation of a slab in our DFT code (64 atoms): 27 s on 16 vCPUs (AMD EPYC).", "rev-vdW-DF2 single point on a slab in our DFT code, with a search for lower electronic states, 3 runs (64 to 81 atoms): 18 to 293 s each on 16 vCPUs (AMD EPYC).", "r²SCAN+rVV10 single point on a slab in our DFT code, with a search for lower electronic states, 2 runs (64 to 81 atoms): 101 to 152 s each on 16 vCPUs (AMD EPYC).", "optB88-vdW single point on a slab in our DFT code, with a search for lower electronic states, 2 runs (64 to 81 atoms): 40 to 122 s each on 16 vCPUs (AMD EPYC, Intel Xeon).", "RPBE single point on a slab in our DFT code, with a search for lower electronic states, 2 runs (64 to 81 atoms): 29 to 102 s each on 16 vCPUs (AMD EPYC, Intel Xeon).", "searches for saddles and their ends with a learned potential, and not DFT (81 atoms): 20 s on one shared H100.", "rev-vdW-DF2 force constants of an adsorbate by finite differences in our DFT code, 3 runs (81 atoms): 568 to 1,270 s each on 16 vCPUs (AMD EPYC, Intel Xeon)."]}